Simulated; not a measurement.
{"formula": "C14H11N3O4", "space_group": "P2_1", "property": "electric field gradients and quadrupole couplings", "method": {"name": "r²SCAN+rVV10", "program": "dft", "known_error": "In our tests on 74 crystals, 83 quadrupole couplings of various elements lay typically 10% from the measured ones, and within 25% four times in five, though small ones can be far off."}, "notes": ["The gradients are for atoms at rest. Vzz is the tensor's principal value of largest size. A coupling is the size of eQVzz/h, for the isotope's tabulated quadrupole moment Q (Stone, IAEA, INDC(NDS)-0833, 2021). A site's number counts its element's sites in the structure's order.", "Our tests had no ²H, and no ¹⁴N in a molecule. Where water or a CH₃, NH₃ or NH₄ group turns, a measured coupling is an average, and can be far smaller.", "The remaining notes are on the crystal's structure and ground state.", "In a crystal of molecules, the gap in r²SCAN+rVV10 was typically 35 to 45% narrower than by G₀W₀ in our tests."], "structure": {"cell": {"a": 4.883, "b": 10.629, "c": 11.653, "beta": 88.92}, "sites": [["C", "2a", 0.0267, 0, 0.4186], ["C", "2a", 0.0258, 0.7704, 0.302], ["C", "2a", 0.0574, 0.1893, 0.1436], ["C", "2a", 0.093, 0.3404, 0.2912], ["C", "2a", 0.094, 0.5872, 1.0061], ["C", "2a", 0.1562, 0.3646, 0.7287], ["C", "2a", 0.1559, 0.4786, 0.6693], ["C", "2a", 0.1898, 0.2304, 0.2411], ["C", "2a", 0.128, 0.9072, 0.7544], ["C", "2a", 0.163, 0.7562, 0.9026], ["C", "2a", 0.2041, 0.7933, 0.3909], ["C", "2a", 0.2104, 0.9072, 0.4495], ["C", "2a", 0.2595, 0.8667, 0.8523], ["C", "2a", 0.3503, 0.3441, 0.8262], ["H", "2a", 0.0335, 0.0902, 0.4615], ["H", "2a", 0.0282, 0.6816, 0.257], ["H", "2a", 0.1124, 0.5169, 0.0721], ["H", "2a", 0.1913, 0.3757, 0.3672], ["H", "2a", 0.2386, 0.0148, 0.089], ["H", "2a", 0.1999, 0.9922, 0.7122], ["H", "2a", 0.2989, 0.5509, 0.6943], ["H", "2a", 0.3585, 0.1787, 0.2769], ["H", "2a", 0.3566, 0.9227, 0.5166], ["H", "2a", 0.4191, 0.7127, 0.0527], ["H", "2a", 0.4299, 0.9179, 0.8876], ["O", "2a", 0.3539, 0.2345, 0.8685], ["O", "2a", 0.4005, 0.5971, 0.3678], ["O", "2a", 0.4638, 0.213, 0.4915], ["O", "2a", 0.4901, 0.4361, 0.8583], ["N", "2a", 0.0928, 0.0838, 0.0757], ["N", "2a", 0.2502, 0.6886, 0.9963], ["N", "2a", 0.3936, 0.6946, 0.4243]], "relaxed_in": "r²SCAN+rVV10", "starting_structure": "a measured one from the Crystallography Open Database"}, "values": {"sites": {"C1": {"Vzz_1e21_V_per_m2": 3.07, "asymmetry": 0.05}, "C2": {"Vzz_1e21_V_per_m2": 3.55, "asymmetry": 0.23}, "C3": {"Vzz_1e21_V_per_m2": -2.63, "asymmetry": 0.18}, "C4": {"Vzz_1e21_V_per_m2": 2.93, "asymmetry": 0.09}, "C5": {"Vzz_1e21_V_per_m2": -2.44, "asymmetry": 0.68}, "C6": {"Vzz_1e21_V_per_m2": 2.65, "asymmetry": 0.23}, "C7": {"Vzz_1e21_V_per_m2": 3.92, "asymmetry": 0.03}, "C8": {"Vzz_1e21_V_per_m2": 2.46, "asymmetry": 0.36}, "C9": {"Vzz_1e21_V_per_m2": 2.82, "asymmetry": 0.08}, "C10": {"Vzz_1e21_V_per_m2": -2.5, "asymmetry": 0.09}, "C11": {"Vzz_1e21_V_per_m2": -3.03, "asymmetry": 0.76}, "C12": {"Vzz_1e21_V_per_m2": 3.6, "asymmetry": 0.27}, "C13": {"Vzz_1e21_V_per_m2": 2.27, "asymmetry": 0.36}, "C14": {"Vzz_1e21_V_per_m2": 3.56, "asymmetry": 0.21}, "H1": {"Vzz_1e21_V_per_m2": 2.89, "asymmetry": 0.05, "isotope": "2H", "quadrupole_coupling_size_MHz": 0.2, "highest_NQR_line_MHz": 0.152}, "H2": {"Vzz_1e21_V_per_m2": 2.9, "asymmetry": 0.01, "isotope": "2H", "quadrupole_coupling_size_MHz": 0.2, "highest_NQR_line_MHz": 0.151}, "H3": {"Vzz_1e21_V_per_m2": 2.85, "asymmetry": 0.09, "isotope": "2H", "quadrupole_coupling_size_MHz": 0.197, "highest_NQR_line_MHz": 0.152}, "H4": {"Vzz_1e21_V_per_m2": 2.89, "asymmetry": 0.06, "isotope": "2H", "quadrupole_coupling_size_MHz": 0.199, "highest_NQR_line_MHz": 0.153}, "H5": {"Vzz_1e21_V_per_m2": 2.54, "asymmetry": 0.16, "isotope": "2H", "quadrupole_coupling_size_MHz": 0.175, "highest_NQR_line_MHz": 0.138}, "H6": {"Vzz_1e21_V_per_m2": 2.84, "asymmetry": 0.06, "isotope": "2H", "quadrupole_coupling_size_MHz": 0.196, "highest_NQR_line_MHz": 0.15}, "H7": {"Vzz_1e21_V_per_m2": 2.9, "asymmetry": 0.02, "isotope": "2H", "quadrupole_coupling_size_MHz": 0.201, "highest_NQR_line_MHz": 0.151}, "H8": {"Vzz_1e21_V_per_m2": 2.94, "asymmetry": 0.05, "isotope": "2H", "quadrupole_coupling_size_MHz": 0.203, "highest_NQR_line_MHz": 0.155}, "H9": {"Vzz_1e21_V_per_m2": 2.83, "asymmetry": 0.03, "isotope": "2H", "quadrupole_coupling_size_MHz": 0.196, "highest_NQR_line_MHz": 0.149}, "H10": {"Vzz_1e21_V_per_m2": 1.17, "asymmetry": 0.29, "isotope": "2H", "quadrupole_coupling_size_MHz": 0.081, "highest_NQR_line_MHz": 0.066}, "H11": {"Vzz_1e21_V_per_m2": 2.94, "asymmetry": 0.05, "isotope": "2H", "quadrupole_coupling_size_MHz": 0.203, "highest_NQR_line_MHz": 0.155}, "O1": {"Vzz_1e21_V_per_m2": -11.6, "asymmetry": 0.68, "isotope": "17O", "quadrupole_coupling_size_MHz": 7.18, "highest_NQR_line_MHz": 2.0}, "O2": {"Vzz_1e21_V_per_m2": -22.1, "asymmetry": 0.67, "isotope": "17O", "quadrupole_coupling_size_MHz": 13.7, "highest_NQR_line_MHz": 3.83}, "O3": {"Vzz_1e21_V_per_m2": -22.2, "asymmetry": 0.67, "isotope": "17O", "quadrupole_coupling_size_MHz": 13.8, "highest_NQR_line_MHz": 3.85}, "O4": {"Vzz_1e21_V_per_m2": -13.4, "asymmetry": 0.52, "isotope": "17O", "quadrupole_coupling_size_MHz": 8.3, "highest_NQR_line_MHz": 2.38}, "N1": {"Vzz_1e21_V_per_m2": -4.32, "asymmetry": 0.75, "Vzz_axis": "at 90° to the line to its nearest atom, an H", "isotope": "14N", "quadrupole_coupling_size_MHz": 2.13, "highest_NQR_line_MHz": 2.0}, "N2": {"Vzz_1e21_V_per_m2": 4.04, "asymmetry": 0.32, "Vzz_axis": "at 88° to the line to its nearest atom, an H", "isotope": "14N", "quadrupole_coupling_size_MHz": 2.0, "highest_NQR_line_MHz": 1.66}, "N3": {"Vzz_1e21_V_per_m2": -2.58, "asymmetry": 0.02, "Vzz_axis": "at 62° to its shortest bond (to O)", "isotope": "14N", "quadrupole_coupling_size_MHz": 1.28, "highest_NQR_line_MHz": 0.965}}}, "ground_state": {"method": "r²SCAN+rVV10", "program": "dft", "energy_above_hull_meV_per_atom": 298, "magnetic_order": "none"}, "notes_on_the_results": {"notes": ["By Löwdin's projections, N1's p orbital along the axis of Vzz holds 1.48 electrons, and the two across it 1.25 each on average; N2's p orbital along the axis of Vzz holds 1.16 electrons, and the two across it 1.40 each on average; N3's p orbital along the axis of Vzz holds 1.13 electrons, and the two across it 1.06 each on average. These counts move charge from anions to cations, so they compare only between sites with like neighbours, and to about 0.03 electron. In our tests such counts followed large changes of a gradient, but not always those of about 10%.", "The remaining notes are on the crystal's structure and ground state.", "Its volume ends 8% smaller and its cell's c ends 7% shorter than in the measured structure from which it began. The calculation leaves out thermal and zero-point expansion."]}, "run_times": {"this_property": ["r²SCAN+rVV10 single point with electric field gradients (64 atoms, 72 k-points): 46 s on 16 vCPUs (Intel Xeon).", "r²SCAN+rVV10 single point (64 atoms, 72 k-points): 70 s on 16 vCPUs (Intel Xeon).", "Together these used 31 vCPU-minutes."]}}